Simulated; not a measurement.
{"step": "Ti(NH)Cl4* + H* → Ti(NH)Cl3* + HCl*", "face": "TiN(100)", "about": "Part of a network of reactions for the thermal atomic layer deposition of TiN on itself. The slab was cut from the crystal at rev-vdW-DF2's lattice (a = 4.230 Å), and is 6.4 Å thick, with its lowest 50% of atoms held and N and Ti outermost. In rev-vdW-DF2 it had the lowest surface energy of 6 endings with the film's own formula, of 6 low-index faces that aren't polar, each in its smallest cell. In rev-vdW-DF2's tests of this slab with Cl, CO and an adatom, a finer k-mesh than the energies' moved an energy of adsorption by up to 0.03 eV (1.4%), a wider cell (where the site was the same) by 0.010 eV (0.5%), and more held layers by 0.12 eV (6.2%), where the percentages are of those energies' mean size. Its low work function can bring the program's warning of density in the vacuum, but 7.5 Å more vacuum moved the energies of NH₃, NH₂ and Br by under 0.001 eV (0.1% of their binding). Vibrations are taken on a rigid slab, so by the reduced mass the stretch of a bond to one of its N, other than H's, can be a quarter or more too low.", "method": "Plane-wave PAW DFT in our DFT code. rev-vdW-DF2 made the structures and vibrations, from starts that learned potentials proposed, and r²SCAN+rVV10, optB88-vdW and RPBE are single points on those structures. optB88-vdW is close kin to rev-vdW-DF2, so their agreement shows little, and RPBE has no dispersion, so it binds large fragments too weakly. A star marks what is adsorbed. Each fragment is alone in its cell on a clean face, where a film that grows is crowded and rough. Energies are electronic, with no zero-point energy unless they say so. The slab is Ti48N48, with its lowest 48 atoms held, in a cell of 1.07 nm² by 25 Å, with a dipole correction. Its k-mesh is 2×2 shifted for structures and 3×3 for energies, which are extrapolated from a Gaussian smearing of 0.2 eV. Each energy had a search for lower electronic states. rev-vdW-DF2's also tested for a magnet, and the other methods have spin only where it found one. Wavenumbers are with the slab held still, so by the reduced mass the stretch of a bond to one of its atoms is too low, by up to about half where that atom is much the lighter. Reactants and products are each at their lowest found, and apart, from runs that aren't among those timed here. Atoms count as bonded within 1.22 times the sum of their covalent radii plus 0.1 Å, and hollows of different stacking aren't told apart.", "search": "The learned potential PET-MAD began 36 scans and 80 guesses with the bonds half made, and refined the lowest, which it also tried at 24 other places. Another learned potential climbed from 32 copies of the lowest tops. DFT tried 1 of the lowest paths, and a lower one may exist. Moves between sites and conformers are taken to be faster than the step. One calculator jumped between all these structures, which is the likely cause of any warning on its trajectory's energy.", "known_errors": ["Against 15 barriers of small molecules on Ru, Rh, Ir and NiAl, derived from measurements (three are those of functionals that match molecular beams, one of them RPBE), the mean absolute error was 0.41 eV (46% of the mean size) in rev-vdW-DF2, 0.50 (55%) in r²SCAN+rVV10, 0.35 (39%) in optB88-vdW and 0.16 (18%) in RPBE. On average rev-vdW-DF2 put the 7 from the gas 0.56 eV (77%) too low, the 5 splittings on the surface 0.29 eV (31%) too low and the 3 recombinations 0.28 eV (22%) too high. In rev-vdW-DF2, 29 differences between them of over 0.2 eV (0.87 on average) were 58% off, and 86% had the right sign. So rev-vdW-DF2 missed our pass mark (0.2 eV and 25%, with differences under 50% off and 85% right in sign). RPBE met it. Trends between faces are barely tested. No measured case had a halogen, a precursor or a large ligand, or was on Mo or a silicide.", "In all 26 whole reactions that were checked against tabulated enthalpies (of metal halides, carbonyls and RuO₄), all four methods put the way from the gaseous precursor to the film too far uphill, by a mean 1.6 to 1.9 eV a molecule (47% to 57% of the mean size). Their spread doesn't show this error, and how it's shared among the steps is unknown.", "A random 162 steps were searched again on PET-MAD alone, about three times as hard and from another seed. In rev-vdW-DF2 its top was over 0.1 eV lower (about 14% of a typical barrier) in 24, and that much higher in 11. Only 10 of the lower ones were converged saddles that lead to the products, and those were at most 0.5 eV lower.", "As a test of the program alone, VASP made r²SCAN+rVV10 single points on the same structures for 1099 steps of smaller fragments without spin. Its barriers differed from our DFT code's by a mean 0.004 eV (0.6% of their mean size), and by at most 0.03."], "outcome": "On the lowest proposed path DFT couldn't converge this step's saddle, so the barrier is only an estimate, which may be too high or too low. The top is no stationary point: DFT relaxed it with its reacting coordinates held where PET-MAD's path was highest, and with springs on any other bond within the adsorbate that was about to part. ", "in_rev-vdW-DF2": {"apart": {"Ti(NH)Cl4*": "Ti to 1 N and 4 Ti; Cl to 1 Ti (×3); N to 1 Ti", "H*": "H to 1 Ti", "Ti(NH)Cl3*": "Ti to 1 N and 4 Ti; Cl to 1 Ti (×3); N to 1 Ti"}, "at_the_top": {"bonds_to_the_slab_Å": {"Ti1–N(s)": [2.17], "Ti1–Ti(s)": [2.95, 3.07, 3.32, 3.4], "Cl2–Ti(s)": [2.51], "Cl3–Ti(s)": [2.46], "N6–Ti(s)": [1.97]}, "own_bonds_Å": {"Ti1–Cl2": 2.32, "Ti1–Cl3": 2.52, "Ti1–Cl5": 2.26, "Ti1–N6": 1.85, "N6–H7": 1.02, "Cl4–H8": 1.36}, "bader_charge_e": -0.96, "bader_charges_e": {"Ti1": 1.86, "Cl2": -0.61, "Cl3": -0.68, "Cl4": -0.43, "Cl5": -0.57, "N6": -1.25, "H7": 0.38, "H8": 0.33}, "work_function_eV": {"clean": 3.17, "with_it": 5.08}, "d_band_centre_of_the_bonded_atoms_when_clean_eV": 0.79, "largest_move_of_a_slab_atom_Å": 0.26, "wavenumbers_cm-1": "48i 23 53 75 83 103 104 122 148 168 188 203 227 259 351 384 479 501 566 601 654 667 1940 3419", "structure_Å": "Ti1 0.00 0.00 2.31; Cl2 -0.59 2.24 2.45; Cl3 -2.36 -0.89 2.44; Cl4 0.93 -3.67 2.86; Cl5 0.19 -0.55 4.50; N6 1.83 0.11 2.07; H7 2.56 0.06 2.79; H8 0.78 -4.21 1.62; Ti(s) 0.26 -2.37 -0.12; Ti(s) -0.59 1.88 -0.04; Ti(s) 1.95 0.16 0.11; Ti(s) -2.29 -0.67 0.00; N(s) -0.16 -0.25 0.16"}}, "notes": ["HCl* has no energy, as it relaxed to Cl* + H*."], "run_times": ["a search for a fragment's poses with the learned potential PET-MAD (103 atoms): 474 s on 16 vCPUs (Intel Xeon).", "a search for a step's saddles with the learned potential PET-MAD (104 atoms): 2,463 s on 16 vCPUs (AMD EPYC).", "rev-vdW-DF2 search for a saddle and its ends in our DFT code, with the learned potential PET-MAD choosing the steps, 2 runs (104 atoms): 487 to 2,232 s each on 16 vCPUs (AMD EPYC).", "rev-vdW-DF2 relaxation of a slab in our DFT code (96 atoms): 72 s on 16 vCPUs (Intel Xeon).", "rev-vdW-DF2 single point on a slab in our DFT code, with a search for lower electronic states, 3 runs (96 to 104 atoms): 53 to 339 s each on 16 vCPUs (AMD EPYC, Intel Xeon).", "r²SCAN+rVV10 single point on a slab in our DFT code, with a search for lower electronic states, 2 runs (96 to 104 atoms): 141 to 221 s each on 16 vCPUs (AMD EPYC).", "optB88-vdW single point on a slab in our DFT code, with a search for lower electronic states, 2 runs (96 to 104 atoms): 53 to 207 s each on 16 vCPUs (AMD EPYC, Intel Xeon).", "RPBE single point on a slab in our DFT code, with a search for lower electronic states, 2 runs (96 to 104 atoms): 125 to 129 s each on 16 vCPUs (Intel Xeon).", "searches for saddles and their ends with a learned potential, and not DFT (104 atoms): 12 s on one shared H100.", "rev-vdW-DF2 force constants of an adsorbate by finite differences in our DFT code, 2 runs (104 atoms): 320 to 497 s each on 16 vCPUs (AMD EPYC, Intel Xeon)."]}